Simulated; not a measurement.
{"formula": "Ir2ZnSn2", "space_group": "Immm", "property": "orbital make-up of the electronic states", "method": {"name": "r²SCAN, with Löwdin's projections of the states", "program": "our DFT code", "known_error": "In our tests on 61 crystals, our DFT code and VASP agreed within 0.05 eV on a centre and 1 point on a share nine times in ten, but another choice of orbitals often changes a share by 10 to 60% of itself, and typically moves a centre by 0.1 eV, or by 0.3 for an early metal's d and 0.7 for a metal's p."}, "notes": ["Our DFT code projects the states on free atoms' orbitals, made orthogonal by Löwdin's method, and our own script averages over energy, so counts and shares are approximate.", "A shell's centre is the mean energy of the middle 80% of its filled states, over all its element's atoms, and its marks are the means around their 10% and 90% points. Its count includes its share of the bonds, so a formally empty shell has one too.", "In our tests against measurement (in arXiv:1505.05245 and arXiv:2007.11150), r²SCAN put the d states of Zn and Cd 1.6 to 3.2 eV too high.", "Energies are from the Fermi level, and states are counted down to −12 eV, or −17 for Zn 3d, Sn 5s and Sn 5p. A shell may have gaps between its marks, so its centre is a mean and needn't be a level. Weight in a distant band can pull a mark far out, and the centre too.", "Densities of states are of both spins, and are converged to about 5%, except beside narrow peaks and in dips. Those at the Fermi level are averaged over about 0.1 eV, so beside a steep edge they take in its tail.", "The rest of the states lies in shells that aren't named, such as most elements' outer s, or in no orbital, as between the atoms. Most metals' empty p shells aren't projected on, so their neighbours' counts and shares take in part of that weight.", "These states are calculated without spin–orbit coupling, which would split Ir 5d and Sn 5p."], "values": {"filled_shells": {"Ir 5d": {"electrons_per_atom": 8.3, "centre_eV": -3.14, "lower_mark_eV": -5.8, "upper_mark_eV": -1.1}, "Zn 3d": {"electrons_per_atom": 10.0, "centre_eV": -7.72, "lower_mark_eV": -8.1, "upper_mark_eV": -6.8}, "Sn 5s": {"electrons_per_atom": 1.5, "centre_eV": -8.23, "lower_mark_eV": -10.8, "upper_mark_eV": -3.3}, "Sn 5p": {"electrons_per_atom": 2.7, "centre_eV": -4.44, "lower_mark_eV": -8.5, "upper_mark_eV": -1.3}}, "states_at_the_fermi_level_per_eV_per_atom": 0.38, "mean_states_per_eV_per_atom_in_ranges_from_the_fermi_level": {"−1.5 to 0 eV": 0.5, "−0.3 to 0 eV": 0.37, "0 to 0.3 eV": 0.37, "0 to 1.5 eV": 0.42}, "shares_at_the_fermi_level_percent": {"Ir 5d": 54, "Sn 5p": 26, "Sn 5s": 9, "Zn 3d": 1, "the rest": 11}, "states_at_the_fermi_level_per_eV_per_atom_of_its_element": {"Ir 5d": 0.51, "Zn 3d": 0.014, "Sn 5s": 0.089, "Sn 5p": 0.24}}, "structure": {"cell": {"a": 4.027, "b": 5.64, "c": 7.785}, "sites": [["Ir", "4g", 0, 0.2638, 0], ["Zn", "2b", 0, 0.5, 0.5], ["Sn", "4i", 0, 0, 0.3001]], "relaxed_in": "r²SCAN", "starting_structure": "a calculated one from the Alexandria database"}, "ground_state": {"method": "r²SCAN", "program": "our DFT code", "energy_above_hull_meV_per_atom": 77, "magnetic_order": "none"}, "notes_on_the_results": {"notes": ["Within 1.5 eV of the Fermi level the density of states, per eV and atom and averaged over about 0.1 eV, is highest (0.88) at −1.35 eV. Within 1.5 eV of the Fermi level it is lowest (0.32) at −0.55 eV."]}, "run_times": {"this_property": ["Our DFT code, r²SCAN single point with density of states (5 atoms, 11×11×11 k-mesh, 20×20×20 k-mesh for the density of states): 36 s on 16 vCPUs (Intel Xeon)."]}}